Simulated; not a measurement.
{"formula": "TlC3H2Se", "space_group": "P-1", "property": "refractive index and optical absorption", "method": {"name": "r²SCAN with spin–orbit coupling, by independent particles, with the shift that would give HSE06's gap without the coupling, and without excitons, local fields or phonons", "program": "dft", "known_error": "In our tests it missed 15 measured gaps of compounds of Tl, Pb or Bi by 0.4 eV on average, mostly too low, and eight refractive indices were 4% too high."}, "notes": ["Each transition is smeared by 0.1 eV, which limits how well an onset is placed.", "Local fields, which are strong in a molecule or a molecular ion, would lower the index most along its bonds, and can halve the birefringence.", "The remaining notes are on the crystal's structure and ground state.", "The gap in r²SCAN is typically 20 to 30% too narrow, by our tests.", "With spin–orbit coupling a gap in r²SCAN is usually too narrow, so it needn't be nearer the real one than the gap without."], "caution": "Some of these results are doubtful; see the notes after them.", "structure": {"cell": {"a": 6.749, "b": 7.004, "c": 9.885, "alpha": 71.04, "beta": 86.13, "gamma": 88.98}, "sites": [["Tl", "2i", 0.0511, 0.1006, 0.1414], ["Tl", "2i", 0.4837, 0.4019, 0.852], ["C", "2i", 0.0201, 0.519, 0.3531], ["C", "2i", 0.1164, 0.3635, 0.5962], ["C", "2i", 0.1361, 0.3817, 0.4516], ["C", "2i", 0.3615, 0.8668, 0.5905], ["C", "2i", 0.3793, 0.8878, 0.4453], ["C", "2i", 0.4819, 0.9782, 0.6476], ["H", "2i", 0.2088, 0.2561, 0.67], ["H", "2i", 0.2518, 0.7623, 0.6594], ["H", "2i", 0.2423, 0.287, 0.4163], ["H", "2i", 0.2845, 0.7975, 0.4054], ["Se", "2i", 0.0479, 0.5431, 0.1538], ["Se", "2i", 0.4515, 0.9539, 0.8468]], "relaxed_in": "r²SCAN", "starting_structure": "a measured one from the Crystallography Open Database"}, "values": {"refractive_index_at_long_wavelengths": 2.49, "electronic_permittivity": 6.22, "refractive_index_at_589_nm": 3.03, "refractive_index_at_589_nm_by_polarisation": {"at 38° from c": 2.87, "at 17° from a": 3.06, "at 23° from b": 3.16}, "birefringence_at_long_wavelengths": 0.113, "birefringence_at_589_nm": 0.29, "abbe_number": null, "onset_of_direct_absorption_at_1_per_μm_eV": 1.99, "onset_above_band_gap_eV": 0.18, "onset_of_direct_absorption_at_10_per_μm_eV": 2.39, "direct_absorption_at_589_nm_per_μm": 2.7, "efficiency_of_an_ideal_solar_cell_0.5_μm_thick_by_direct_absorption_percent": 21.4}, "ground_state": {"method": "r²SCAN", "program": "dft", "energy_above_hull_meV_per_atom": 188, "magnetic_order": "none"}, "notes_on_the_results": {"notes": ["Every transition is moved up by 0.36 eV, which without the coupling would make the least direct gap 2.14 eV, as in HSE06. The coupling narrows r²SCAN's least direct gap by 0.33 eV, to 1.45 eV, which the shift makes 1.81 eV. The band gap is taken as 1.81 eV too, since the change in r²SCAN's would leave the one in HSE06 at 1.84 eV, above that direct gap.", "The absorption at 589 nm is rough: near that height above the edge, a sum on this k-mesh without the coupling is up to 40% off the converged absorption. The absorption that is given below without the coupling is the converged one.", "Some polarisation reaches 1 per μm at 1.95 eV, and at 2.07 eV all of them do, a spread of 0.12 eV. The first polarisation lies at 46° from b and the last at 33° from c, 89° apart.", "Up to 9 eV, the mean ε₂, smoothed, has peaks of 7.6 at 3.8 eV and 5.7 at 5.4 eV.", "Light of 589 nm lies above the direct gap, so the index there is the real part of a complex one, which we haven't tested and which can change fast with the wavelength. The mean index rises by 0.2741 from 656 to 486 nm, for an Abbe number of 7.4, which doesn't count, since the crystal absorbs at or near those wavelengths.", "Sunlight (AM1.5G) offers 19.3 mA/cm² above the band gap of 1.81 eV, of which a film 500 nm thick on a mirror, with no reflection at its front, absorbs 15.4. With only the radiative loss of a perfect absorber with that gap, a film's efficiency would be 21.4%.", "Without the coupling, by the same functional and shift, absorption would reach 1 per μm at 2.30 eV, which is 0.16 eV above its band gap of 2.14 eV; the spread between polarisations would be 0.14 eV; the index at 589 nm would be 2.82; a film's efficiency would be 16.2%."]}, "run_times": {"this_property": ["r²SCAN single point, 2 runs (28 atoms): 8 s (24 k-points) and 20 s (96 k-points) on 16 vCPUs (AMD EPYC).", "HSE06 single point with band energies (28 atoms, 24 k-points, bands at 5 k-points): 50 s on 32 vCPUs (Intel Xeon).", "r²SCAN+SOC single point with band energies (28 atoms, 24 k-points, with a search for the band edges over many further k-points): 41 s on 16 vCPUs (AMD EPYC).", "r²SCAN+SOC single point with independent-particle optics (28 atoms, 36 k-points, 288-point k-mesh for the optics, 182 empty bands): 41 min on 16 vCPUs (AMD EPYC).", "r²SCAN single point with independent-particle optics, 2 runs (28 atoms, 91 empty bands): 2.8 min (36 k-points, 288-point k-mesh for the optics) and 8.2 min (48 k-points) on 16 vCPUs (AMD EPYC).", "Together these used 15 vCPU-hours."]}}